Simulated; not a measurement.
{"material": "amorphous SiO₂/largely crystalline HfO₂ with an oxide layer of 50% B and 50% P", "family": "dipole layers between amorphous silica and largely crystalline hafnia", "design": {"dopant": "P", "codopant": "B", "share": 50}, "added_cations_1e14_per_cm2": {"B": 3.63, "P": 3.63}, "method": "Learned potentials made this structure. NEP89 quenched the two films, and PET-MAD relaxed them, and then, with every mass set to 25 u, melted the middle of the stack at 5000 K, held it at 3200 K for 4.5 ps, cooled it to 1400 K in 9 ps and then to 100 K, and relaxed it. r²SCAN at 500 eV (PAW, Γ point, dipole correction) then relaxed it for up to 12 steps, towards 0.12 eV/Å. Atoms tagged 0 stayed where the potentials put them, and those tagged 2 moved as one body. The undoped stacks' and crystalline oxides' values were calculated beforehand in the DFT code, with the same PAW files. A threshold shift is the vacuum step of a blank, which is the same stack with a layer of HfO₂, less this stack's. In trials with P alone, no chain of bonds joined the silica to the hafnia in 3 of 16 cells. The shift of such a cell is that of two separate faces with the oxide between them, and not of a bonded gate stack.", "check_against_measurements": "This method missed its check: for six elements, differences between mean shifts were 0.32 V off, where 0.25 was allowed and predicting no change gives 0.44. That supports a large change's direction, and not its size. The other quantities are unchecked. No measured shift was compared for B. No measured shift was compared for P.", "limits": "There is no silicon channel, gate metal or fixed charge, and the layer was put at the interface by hand. The potentials have no explicit long-range electrostatics. PET-MAD's energies favour large dipoles more than r²SCAN's do, so it probably exaggerates differences between layers. The slab's free faces can set its gap. The melt's height is fixed by an assumed volume for each oxide, which the added thickness mostly repeats.", "note": "This is one small glass. Its step scatters from glass to glass by 0.6 to 1.2 V, depending on the layer, so only the mean of many is a prediction. A state's shares are as the DFT code divides it among the atoms, and another division would give other shares.", "zero_of_the_shifts": "The blank only adds HfO₂ to HfO₂, which should shift nothing, yet its vacuum step lies 0.26 ± 0.05 V from that of the stack with no layer, for an unknown cause. So the zero of these shifts is unsure by about that much, and those from the blank were mostly more negative than the measured ones.", "threshold_shift_of_all_cells_V": {"mean": -0.343, "standard_error": 0.113, "cells": 126, "mean_from_the_stack_with_no_layer": -0.078}, "r2SCAN": {"vacuum_step_hafnia_less_silica_eV": -2.906, "slab_gap_eV": 1.155, "highest_filled_state_shares": {"O": 0.94, "Si": 0.06, "Hf": 0.0, "P": 0.0, "B": 0.0}, "lowest_empty_state_shares": {"O": 0.45, "Si": 0.0, "Hf": 0.55, "P": 0.0, "B": 0.0}, "threshold_shift_V": 1.938, "largest_force_left_eV_per_angstrom": 0.091, "dopants": {"B": {"effective_coordination_number": 3.18, "oxygen_bond_angstrom": 1.392, "share_of_its_oxygens_on_Si": 0.25, "share_of_its_oxygens_on_Hf": 0.5}, "P": {"effective_coordination_number": 3.91, "oxygen_bond_angstrom": 1.535, "share_of_its_oxygens_on_Si": 0.19, "share_of_its_oxygens_on_Hf": 0.62}}, "Si_O_Si_bridges": 43, "oxygens_on_one_Si": 10, "O_O_bonds": 0}, "structure_from_the_learned_potentials": {"cell_angstrom": [10.5, 10.5, 30.0], "elements": "O O O Si O O Si O O Si Si Si O O Si Si O Si O Si O Si Si Si O O Si O Si O O O Si Si O O Si O O Si O O Si O O O O O O O O O O Si O Si Si O O Si O O O O O O O O Si O O O O Hf Hf O O O O O O O O Hf Hf O O Hf O O O Hf O O O O Hf Hf O O O O Hf O Hf O O O Hf O Hf Hf O O O O O Hf Hf Hf O O O Hf Hf O O Hf O Hf O O O Hf O Hf O O O O Hf O Hf O O O P O O P O O B B O O O O O O O B O P O P B O", "tags": "011011110011110001000010000011011101011110111101000011001110011110001010212112212221211212111111112222111222212212111221122122111222221121122211111111111111111111111111", "positions_angstrom": [[9.99, 1.163, 5.616], [6.63, 1.185, 10.996], [4.64, 7.529, 18.941], [6.334, 0.602, 7.406], [10.451, 8.314, 9.547], [8.194, 5.148, 12.835], [8.905, 3.784, 13.284], [0.746, 8.939, 11.952], [8.33, 4.993, 8.109], [7.31, 4.896, 9.373], [10.476, 1.571, 9.494], [4.132, 8.421, 10.081], [8.157, 9.455, 10.946], [0.639, 2.633, 10.51], [10.016, 8.405, 7.997], [2.273, 7.023, 7.227], [2.165, 5.665, 6.328], [7.866, 6.451, 11.93], [5.89, 4.426, 8.693], [10.462, 2.546, 6.406], [2.137, 4.033, 8.398], [7.879, 7.685, 6.183], [3.985, 4.032, 11.84], [8.198, 4.75, 6.492], [9.816, 9.944, 7.496], [5.176, 10.099, 6.854], [4.969, 8.501, 7.076], [7.59, 0.715, 6.388], [6.828, 2.672, 11.511], [7.534, 6.178, 10.346], [8.616, 7.689, 7.621], [5.317, 3.135, 11.949], [1.076, 3.72, 11.59], [10.163, 8.281, 12.993], [2.608, 6.528, 8.752], [7.518, 3.663, 10.419], [9.007, 10.452, 6.171], [4.186, 7.913, 13.273], [3.778, 4.557, 10.319], [7.731, 0.256, 10.209], [3.234, 10.084, 13.589], [3.49, 7.952, 6.632], [7.236, 5.908, 18.177], [9.123, 7.397, 12.17], [8.956, 1.304, 9.876], [6.469, 6.983, 12.561], [8.546, 9.016, 5.42], [10.434, 3.799, 12.727], [6.987, 0.029, 8.771], [0.841, 7.789, 7.276], [8.214, 6.169, 5.649], [1.482, 3.083, 6.045], [4.433, 7.046, 10.856], [4.903, 6.731, 12.374], [6.249, 7.796, 6.338], [5.566, 3.624, 7.294], [2.455, 5.11, 9.562], [6.535, 4.599, 18.808], [0.871, 0.239, 9.803], [2.477, 4.132, 6.813], [10.492, 2.224, 7.988], [7.902, 2.624, 12.75], [4.573, 9.536, 11.366], [2.579, 8.855, 9.97], [2.547, 3.379, 12.265], [5.664, 2.043, 7.606], [4.088, 3.887, 6.666], [4.992, 8.235, 8.665], [1.016, 9.23, 10.358], [6.736, 4.058, 6.245], [1.298, 5.113, 10.72], [9.41, 3.754, 6.062], [3.598, 0.455, 22.567], [8.68, 9.019, 19.046], [2.186, 5.712, 23.052], [8.786, 5.485, 17.716], [8.625, 0.478, 19.819], [8.807, 2.213, 24.531], [8.808, 9.209, 24.532], [2.105, 2.113, 20.98], [1.071, 0.462, 22.766], [6.322, 3.964, 22.767], [0.749, 9.213, 24.578], [6.015, 1.27, 16.885], [10.102, 0.462, 24.158], [3.598, 8.18, 16.712], [1.902, 0.719, 16.385], [2.187, 9.212, 23.052], [6.171, 8.424, 15.43], [8.808, 5.714, 24.534], [1.308, 0.347, 19.337], [10.347, 0.724, 20.71], [9.882, 10.074, 17.659], [6.593, 6.589, 16.85], [0.144, 6.528, 16.384], [2.197, 7.702, 18.725], [1.093, 7.622, 20.375], [0.602, 1.302, 17.722], [8.85, 7.456, 22.574], [3.557, 9.21, 24.525], [8.85, 0.457, 22.575], [0.748, 2.213, 24.579], [6.485, 0.525, 20.348], [7.346, 9.082, 20.846], [2.856, 9.744, 15.613], [6.323, 0.464, 22.766], [3.597, 3.959, 22.568], [1.069, 3.962, 22.764], [4.85, 7.462, 24.153], [1.595, 5.687, 20.876], [7.438, 9.213, 23.059], [2.185, 2.213, 23.051], [2.243, 9.13, 21.021], [5.996, 2.212, 24.58], [6.589, 0.133, 18.37], [10.14, 9.096, 20.492], [7.43, 2.584, 16.443], [4.85, 0.461, 24.152], [10.102, 3.961, 24.158], [3.288, 0.33, 20.326], [3.442, 4.696, 16.885], [1.072, 7.461, 22.765], [6.323, 7.464, 22.768], [1.499, 3.801, 19.938], [4.85, 3.962, 24.152], [5.997, 5.712, 24.58], [5.892, 5.719, 21.1], [9.028, 10.042, 15.779], [4.306, 5.317, 12.803], [7.437, 2.213, 23.058], [3.555, 2.21, 24.522], [3.557, 5.713, 24.523], [0.75, 5.711, 24.578], [10.102, 7.461, 24.157], [2.102, 2.856, 18.105], [5.797, 7.686, 20.585], [3.599, 7.458, 22.567], [8.086, 8.487, 16.873], [7.053, 2.416, 20.945], [8.847, 3.96, 22.575], [7.437, 5.713, 23.06], [5.997, 9.214, 24.579], [5.628, 3.842, 20.443], [4.953, 9.604, 20.725], [4.531, 2.473, 17.508], [4.866, 10.475, 15.76], [10.212, 6.086, 17.799], [1.123, 8.65, 15.737], [5.743, 9.887, 13.569], [3.524, 8.303, 18.226], [9.569, 1.59, 16.132], [3.703, 4.046, 19.377], [0.585, 7.47, 15.383], [6.924, 7.84, 16.379], [8.987, 3.56, 14.897], [10.448, 2.507, 19.556], [0.63, 5.065, 18.402], [7.372, 7.183, 19.244], [0.319, 7.182, 14.083], [4.794, 1.699, 20.165], [9.523, 9.391, 14.01], [8.63, 2.616, 15.81], [10.095, 7.296, 18.786], [3.508, 3.592, 17.833], [3.576, 9.818, 18.512], [4.439, 9.42, 12.909], [5.998, 9.788, 15.031], [7.15, 0.138, 15.423]]}, "structure_after_r2SCAN": {"cell_angstrom": [10.5, 10.5, 30.0], "elements": "O O O Si O O Si O O Si Si Si O O Si Si O Si O Si O Si Si Si O O Si O Si O O O Si Si O O Si O O Si O O Si O O O O O O O O O O Si O Si Si O O Si O O O O O O O O Si O O O O Hf Hf O O O O O O O O Hf Hf O O Hf O O O Hf O O O O Hf Hf O O O O Hf O Hf O O O Hf O Hf Hf O O O O O Hf Hf Hf O O O Hf Hf O O Hf O Hf O O O Hf O Hf O O O O Hf O Hf O O O P O O P O O B B O O O O O O O B O P O P B O", "tags": "011011110011110001000010000011011101011110111101000011001110011110001010212112212221211212111111112222111222212212111221122122111222221121122211111111111111111111111111", "positions_angstrom": [[9.99, 1.163, 5.616], [6.625, 1.309, 10.973], [4.802, 8.055, 18.485], [6.334, 0.602, 7.406], [10.449, 8.371, 9.538], [8.083, 5.334, 12.663], [8.859, 4.051, 13.178], [0.761, 9.176, 11.816], [8.33, 4.993, 8.109], [7.31, 4.896, 9.373], [10.473, 1.634, 9.495], [4.098, 8.471, 9.991], [8.141, 9.57, 11.039], [0.643, 2.654, 10.565], [10.016, 8.405, 7.997], [2.273, 7.023, 7.227], [2.165, 5.665, 6.328], [7.794, 6.646, 11.762], [5.89, 4.426, 8.693], [10.462, 2.546, 6.406], [2.137, 4.033, 8.398], [7.879, 7.685, 6.183], [3.986, 4.177, 11.888], [8.198, 4.75, 6.492], [9.816, 9.944, 7.496], [5.176, 10.099, 6.854], [4.969, 8.501, 7.076], [7.59, 0.715, 6.388], [6.827, 2.77, 11.545], [7.415, 6.267, 10.227], [8.616, 7.689, 7.621], [5.33, 3.282, 12.016], [1.072, 3.804, 11.583], [10.061, 8.534, 12.7], [2.608, 6.528, 8.752], [7.562, 3.733, 10.459], [9.007, 10.452, 6.171], [4.222, 8.235, 13.164], [3.781, 4.62, 10.344], [7.719, 0.31, 10.223], [3.313, 10.462, 13.174], [3.49, 7.952, 6.632], [7.4, 6.392, 17.791], [9.129, 7.48, 11.96], [8.962, 1.346, 9.886], [6.431, 7.208, 12.447], [8.546, 9.016, 5.42], [10.397, 3.974, 12.676], [6.987, 0.029, 8.771], [0.841, 7.789, 7.276], [8.214, 6.169, 5.649], [1.482, 3.083, 6.045], [4.295, 7.143, 10.863], [4.861, 6.924, 12.353], [6.249, 7.796, 6.338], [5.566, 3.624, 7.294], [2.461, 5.12, 9.547], [6.681, 5.094, 18.41], [0.926, 0.334, 9.663], [2.477, 4.132, 6.813], [10.492, 2.224, 7.988], [7.901, 2.784, 12.802], [4.65, 9.662, 11.093], [2.57, 8.927, 9.832], [2.538, 3.524, 12.314], [5.664, 2.043, 7.606], [4.088, 3.887, 6.666], [4.992, 8.235, 8.665], [1.04, 9.344, 10.226], [6.736, 4.058, 6.245], [1.283, 5.157, 10.675], [9.41, 3.754, 6.062], [3.849, 1.029, 22.093], [8.836, 9.543, 18.608], [2.436, 6.286, 22.578], [8.95, 5.942, 17.396], [8.807, 1.035, 19.372], [9.057, 2.787, 24.058], [9.059, 9.783, 24.059], [2.376, 2.659, 20.52], [1.321, 1.036, 22.293], [6.572, 4.537, 22.293], [0.999, 9.787, 24.105], [6.058, 1.629, 16.531], [10.353, 1.035, 23.685], [3.709, 8.62, 16.256], [1.993, 1.196, 15.924], [2.437, 9.786, 22.578], [6.288, 8.863, 15.09], [9.058, 6.287, 24.06], [1.502, 0.89, 18.867], [10.535, 1.252, 20.256], [10.03, 10.548, 17.249], [6.782, 7.019, 16.44], [0.33, 6.991, 16.099], [2.352, 8.249, 18.297], [1.278, 8.183, 19.945], [0.751, 1.818, 17.26], [9.1, 8.03, 22.101], [3.807, 9.784, 24.051], [9.101, 1.031, 22.102], [0.999, 2.787, 24.106], [6.701, 1.065, 19.903], [7.54, 9.629, 20.421], [2.923, 10.188, 15.171], [6.573, 1.038, 22.293], [3.848, 4.533, 22.095], [1.32, 4.536, 22.29], [5.101, 8.036, 23.68], [1.851, 6.254, 20.446], [7.689, 9.787, 22.586], [2.435, 2.787, 22.578], [2.446, 9.701, 20.558], [6.247, 2.786, 24.106], [6.762, 0.486, 17.969], [10.331, 9.655, 20.047], [7.516, 2.928, 16.338], [5.1, 1.035, 23.678], [10.353, 4.535, 23.684], [3.491, 0.873, 19.814], [3.588, 5.216, 16.403], [1.322, 8.035, 22.292], [6.574, 8.037, 22.295], [1.709, 4.34, 19.508], [5.101, 4.536, 23.679], [6.247, 6.285, 24.107], [5.954, 6.274, 20.654], [9.092, 10.513, 15.39], [4.293, 5.502, 12.824], [7.687, 2.787, 22.585], [3.806, 2.784, 24.049], [3.808, 6.287, 24.05], [1.0, 6.285, 24.105], [10.353, 8.035, 23.684], [2.217, 3.396, 17.632], [5.946, 8.233, 20.136], [3.85, 8.031, 22.094], [8.225, 8.949, 16.493], [7.227, 2.972, 20.507], [9.098, 4.534, 22.102], [7.688, 6.287, 22.587], [6.247, 9.788, 24.106], [5.76, 4.38, 20.007], [5.136, 10.155, 20.272], [4.604, 2.944, 17.013], [4.929, 10.87, 15.367], [10.358, 6.567, 17.476], [1.221, 9.089, 15.304], [5.818, 10.224, 13.215], [3.683, 8.804, 17.756], [9.663, 2.066, 15.782], [3.854, 4.553, 18.886], [0.664, 7.892, 15.033], [7.076, 8.283, 15.992], [8.914, 4.098, 14.809], [10.642, 3.041, 19.191], [0.786, 5.563, 18.082], [7.517, 7.677, 18.845], [0.288, 7.504, 13.812], [5.014, 2.224, 19.608], [9.436, 9.664, 13.711], [8.666, 3.064, 15.64], [10.229, 7.781, 18.449], [3.636, 4.099, 17.331], [3.76, 10.33, 18.016], [4.518, 9.688, 12.622], [6.082, 10.204, 14.657], [7.208, 0.596, 15.05]]}, "run_times": ["melt and quench of 2 cells with the learned potential PET-MAD, 64 runs (168 atoms): 2,124 to 6,098 s each on 4 vCPUs (AMD EPYC, Intel Xeon).", "r²SCAN relaxation, 128 runs (168 atoms): 118 to 1,279 s each on 16 vCPUs (AMD EPYC, Intel Xeon).", "HSE06 single point, 4 runs (168 atoms): 417 to 1,063 s each on 16 vCPUs (AMD EPYC, Intel Xeon)."]}